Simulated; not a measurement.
{"property": "the formation energy and dipole of a step, from a vicinal face", "crystal": "fcc Rh", "terrace": "(110)", "step": "the step along [001]", "vicinal_face": "(650)", "PBEsol_sizes_ang": {"terraces' width": 14.68, "step's period": 3.77, "step's height": 1.33}, "series": ["The step along [001] on Rh(110), by the terraces' width", "The step along [001] between (110) terraces, on the (650) faces of fcc crystals, by the crystal"], "method": "Plane-wave PAW DFT in VASP 6.6.1, in r²SCAN+rVV10, PBEsol, RPBE and LDA, with the dataset Rh (made for PBE), a cutoff of 400 eV and 0.3 eV of first-order Methfessel–Paxton smearing, from which the energies are extrapolated to none. In rVV10, b is 11.95. PBEsol relaxed the atoms, keeping their symmetry, until no force passed 0.009 eV/Å, with rough real-space projectors and 13 k-points in the whole zone. Each method's energy is a single point on that structure, stretched to the method's own bulk lattice, on 72 k-points in PBEsol and as dense a mesh in the others. Each slab's energy includes a small correction for the truncation of its Ewald sum. The runs have no spin. There is no spin–orbit, zero-point or thermal term. No reconstruction was tried, though some real faces and edges have one.", "definitions": "A vicinal face is a regular staircase of terraces and steps, each one layer high. The step's energy is the face's energy less that of its terraces, for each period or length of step, so it includes the steps' interaction at this spacing. The terraces' part is read from a straight line through the energies of relaxed flat slabs of 6 to 19 layers, whose single points have 1080 k-points, at as many Rh atoms for the area projected on the terrace. That fit, and the mean that gives the terrace's work function, weight the thicker slabs more. The dipole is the fall in the work function from the flat terrace's, times the face's area for each period of step and the vacuum's permittivity, and is positive with its positive end outward. Each slab was cut from the bulk crystal with a centre of inversion, so that its two faces are alike, and no atom is held. Lengths are in Å, and atoms are listed from the outermost in. Neighbours are those within 3.20 Å as cut. An atom's move and the mean change in its distances to them are from the slab as cut. Its d centre is the mean energy of its filled d states, relative to the Fermi level.", "known_errors": "This method missed our check against 13 measured step energies, some of which are free energies at high temperature. r²SCAN+rVV10's median error was 17% (PBEsol 11%, LDA 14%, RPBE 41%), within our mark of 20%, but only 61% of clearly different pairs came in the right order, where we asked for 80%. Its eight values on Cu, Ag, Pt and Pb were all within 20%, and two on TiN(100) within 31%. On Nb(110) it was five times the measured value, whose surface probably held oxygen. Its dipoles were 28% under the measured one on Cu(111), and 76% under on Pt(111). In PBEsol tests, steps' energies on Cu(111), Cu(100), Ru(0001), Mo(110) and Ir(111) stayed within ±1.5% in slabs 16 to 24 Å thick. Al's were up to 17% higher at 18 Å than at 24 Å with a denser k-mesh and wider smearing, and their dipoles were up to 3.5 times as large, or of the other sign. From 24 to 36 Å, four of Al's then stayed within ±3%, though their dipoles still moved by 10 to 28%. One on Ir(110) varied by ±9% from 18 to 30 Å, one on Pb(100) by ±10% from 18 to 24 Å, and one on Pb(111) by ±13% from 18 to 36 Å. On wide terraces of Cu and Ag, a k-mesh 1.7 times as dense each way moved them by 1 to 3%. Relaxing in each method moved those on Cu, Ru, Mo and TiN(100) by at most 0.5%. None of 13 steps found a lower structure when shaken in a cell twice as long.", "step_energy_meV_per_period": {"r²SCAN+rVV10": 296, "PBEsol": 288, "RPBE": 237, "LDA": 301}, "step_energy_meV_per_ang": {"r²SCAN+rVV10": 77.9, "PBEsol": 76.4, "RPBE": 61.6, "LDA": 80.2}, "agreement": "The methods agree on its sign, and their range is 23% of their mean.", "changes_in_PBEsol's_energy_per_period_in_numerical_checks": {"a slab about 13 Å thick in place of 18": "+36 meV (13%)", "a k-mesh about 1.25 times as coarse each way": "+5 meV (2%)", "the two flat slabs of the nearest thicknesses in place of the line through all": "-1 meV (0%)"}, "trial_with_spin": "In r²SCAN+rVV10, on the relaxation's k-mesh and begun with 1 μB on each transition-metal atom, the thinner slab kept up to 0.77 μB on an atom, and changed in energy by -62 meV for each period of step, with its terrace and all that lies beneath.", "vicinal_face's_surface_energy_J_per_m2": {"r²SCAN+rVV10": 3.078, "PBEsol": 2.947, "RPBE": 2.2, "LDA": 3.162}, "vicinal_face's_work_function_eV": {"PBEsol": 4.68, "RPBE": 4.4, "LDA": 4.95}, "step_dipole_debye_per_period": {"PBEsol": 0.018, "RPBE": 0.009, "LDA": 0.021}, "left_out": "That work function and the dipole aren't given in r²SCAN+rVV10, where the runs met their tolerance on the energy before the densities had settled enough for those.", "change_in_PBEsol's_dipole_on_the_thinner_slab": "-0.081 debye", "in_PBEsol": {"missing_neighbours_per_period_beyond_the_terraces'": 1.0, "estimate_from_the_terrace's_energy_and_square_roots_of_neighbour_counts_meV_per_period": 332, "fall_in_the_step's_energy_by_relaxation_meV_per_period": 18, "slab": {"face": "(650)", "atoms": {"Rh": 74}, "thickness_in_the_terrace's_layers": 13.5, "cell_ang": [[3.774, 0.0, 0.0], [1.887, 14.738, 0.0], [0.0, 0.0, 29.6]], "upper_face's_atoms_that_lack_neighbours": ["Rh at 3.77 8.55 23.47; 6 neighbours; moved by +0.00 -0.03 -0.15; bonds -2.6%; d centre -2.19 eV", "Rh at 3.77 5.92 23.25; 7 neighbours; moved by +0.00 +0.00 -0.13; bonds -2.3%; d centre -2.42 eV", "Rh at 3.77 3.28 23.01; 7 neighbours; moved by +0.00 +0.02 -0.12; bonds -2.1%; d centre -2.40 eV", "Rh at 3.77 0.62 22.78; 7 neighbours; moved by +0.00 +0.01 -0.11; bonds -2.0%; d centre -2.38 eV", "Rh at 1.89 12.69 22.55; 7 neighbours; moved by +0.00 +0.01 -0.11; bonds -2.0%; d centre -2.38 eV", "Rh at 1.89 10.02 22.37; 9 neighbours; moved by +0.00 -0.01 -0.04; bonds -0.9%; d centre -2.63 eV", "Rh at 1.89 7.36 22.18; 11 neighbours; moved by +0.00 -0.01 +0.01; bonds -0.8%; d centre -3.02 eV", "Rh at 1.89 4.70 21.94; 11 neighbours; moved by +0.00 -0.01 +0.01; bonds -0.7%; d centre -3.05 eV", "Rh at 1.89 2.05 21.72; 11 neighbours; moved by +0.00 +0.00 +0.03; bonds -0.6%; d centre -3.03 eV", "Rh at 3.77 14.13 21.48; 11 neighbours; moved by +0.00 +0.00 +0.03; bonds -0.5%; d centre -3.02 eV", "Rh at 3.77 11.47 21.26; 11 neighbours; moved by +0.00 +0.00 +0.05; bonds -0.3%; d centre -2.96 eV"]}}, "terrace's_surface_energy_J_per_m2": {"r²SCAN+rVV10": 3.007, "PBEsol": 2.876, "RPBE": 2.143, "LDA": 3.087}, "terrace's_work_function_eV": {"r²SCAN+rVV10": 4.63, "PBEsol": 4.69, "RPBE": 4.4, "LDA": 4.96}, "bulk_lattices_ang": {"r²SCAN+rVV10": {"a": 3.795}, "PBEsol": {"a": 3.774}, "RPBE": {"a": 3.848}, "LDA": {"a": 3.754}}, "doubts": ["Some of these results are doubtful; see the notes after them."], "notes_on_the_results": {"doubts": ["A numerical check moves PBEsol's 288 meV by 36 meV, so the values may be off by about as much.", "In r²SCAN+rVV10, spin lowers the thinner slab by 62 meV for each period of step, so that method's values, which are without spin, aren't of its lowest state. The other methods weren't tried with spin.", "The thinner slab moves PBEsol's dipole of 0.018 debye by 0.081, so the dipoles are only rough."]}, "run_times": ["r²SCAN+rVV10 fit of a bulk lattice, in VASP (1 atoms): 94 s on 16 vCPUs (AMD EPYC).", "PBEsol fit of a bulk lattice, in VASP (1 atoms): 28 s on 16 vCPUs (Intel Xeon).", "RPBE fit of a bulk lattice, in VASP (1 atoms): 28 s on 16 vCPUs (AMD EPYC).", "LDA fit of a bulk lattice, in VASP (1 atoms): 46 s on 16 vCPUs (AMD EPYC).", "PBEsol relaxation of a slab, in VASP, 2 runs (54 to 74 atoms): 563 to 1,349 s each on 32 vCPUs (AMD EPYC).", "r²SCAN+rVV10 single point of a slab, in VASP, 3 runs (54 to 74 atoms): 538 to 4,263 s each on 32 vCPUs (AMD EPYC).", "PBEsol relaxation of a slab, in VASP, 14 runs (6 to 19 atoms): 149 to 2,265 s each on 16 vCPUs (AMD EPYC, Intel Xeon).", "r²SCAN+rVV10 single point of a slab, in VASP, 14 runs (6 to 19 atoms): 503 to 4,604 s each on 16 vCPUs (AMD EPYC, Intel Xeon).", "PBEsol single point of a slab, in VASP, 3 runs (54 to 74 atoms): 1,942 to 4,035 s each on 32 vCPUs (AMD EPYC).", "PBEsol single point of a slab, in VASP, 14 runs (6 to 19 atoms): 206 to 2,287 s each on 16 vCPUs (AMD EPYC, Intel Xeon).", "RPBE single point of a slab, in VASP (74 atoms): 4,458 s on 32 vCPUs (AMD EPYC).", "RPBE single point of a slab, in VASP, 14 runs (6 to 19 atoms): 170 to 1,682 s each on 16 vCPUs (AMD EPYC).", "LDA single point of a slab, in VASP (74 atoms): 3,302 s on 32 vCPUs (AMD EPYC).", "LDA single point of a slab, in VASP, 14 runs (6 to 19 atoms): 179 to 2,414 s each on 16 vCPUs (AMD EPYC, Intel Xeon)."]}